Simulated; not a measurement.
{"property": "adsorption energy", "adsorbate": "SiH4", "adsorbate_name": "silane", "adsorbate_formula": "H4Si", "surface": "Ru(0001), with a quarter layer of O in hcp hollows (2×2)", "series": ["Adsorption of the hydrides of Si, P, S and Cl on Ru(0001), with a quarter layer of O in hcp hollows (2×2), changing the element", "Adsorption of the chlorosilanes on Ru(0001), with a quarter layer of O in hcp hollows (2×2), changing the number of Cl", "Adsorption of the methylsilanes on Ru(0001), with a quarter layer of O in hcp hollows (2×2), changing the number of methyl groups", "Adsorption of the dimethylaminosilanes on Ru(0001), with a quarter layer of O in hcp hollows (2×2), changing the number of amino groups", "Adsorption of SiHx on Ru(0001), with a quarter layer of O in hcp hollows (2×2), changing the number of H", "Adsorption of the compounds SiX4 on Ru(0001), with a quarter layer of O in hcp hollows (2×2), changing the ligands", "Adsorption of the compounds MH4 on Ru(0001), with a quarter layer of O in hcp hollows (2×2), changing the central atom M", "Adsorption of SiH4 on metals with adsorbed O, changing the metal, with its usual cover of O", "Adsorption of SiH4 on the metals, nitrides and oxides that meet in selective deposition, changing the surface", "Adsorption of SiH4 on Ru(0001), changing how the surface is ended"], "definition": "The energy of the slab with one adsorbate, less those of the relaxed clean slab and the free adsorbate, so that a negative one means binding. It has no zero-point, thermal or spin–orbit term.", "method": "Plane-wave PAW DFT, with a dipole correction and Gaussian smearing of 0.2 eV, extrapolated to none. r²SCAN+rVV10 relaxed the slabs at a cutoff of 570 eV with a shifted 2×2 mesh, and their energies are single points with a shifted 3×3 mesh. rev-vdW-DF2, vdW-DF2 and RPBE each relaxed the lowest structure and its references again, with no search of its own (so a looser form may be lower in it) and with the slab scaled to its own lattice, at 510 eV (570 for vdW-DF2). The free adsorbate is in a box, at Γ with 0.01 eV of smearing. The DFT code's cutoffs are the middle of a smooth edge, and its single points have its search for lower electronic states. The slab's runs have no spin.", "slab": "The slab was cut from the bulk crystal, with 4 atomic layers. The lowest 2 are held at the bulk's places. Its cell has 64 Ru and 4 O, and one adsorbate on one side, which is 0.99 per nm².", "search": "The learned potential PET-MAD with D3 and another learned potential proposed poses from 208 starts and 48 further moves. DFT took a few steps in 15 trials, and went on to relax 7. The search was for the whole molecule, and didn't look for its reactions, whose products may lie much lower. Starts were put in contact, so a barrier may lie between the gas and a structure here.", "known_errors": "This sort of face wasn't checked against measurements. On others r²SCAN+rVV10 mostly bound small adsorbates too strongly, with mean errors of 23% for atoms, radicals and CO on bare metals, 31% for other molecules there and 41% on bare conducting compounds. Against the RPA on its own structures, on Cu, Ru, Mo and TiN, r²SCAN+rVV10 bound molecules more strongly by 0.42 eV on average (44%, in 38 cases), and atoms and radicals by 0.45 eV (12%, in 17). rev-vdW-DF2 did so by 21% and 13%. In 70 random cases, two searches that were at least as thorough as this one differed by over 0.05 eV in five (by up to 1.2 eV, or about 50%), and in a sixth only one of them found a minimum with the molecule whole. So a lower structure is missed in a few per cent or more. In 25 cases, 1.3 to 2 times the area moved the energy by 0.02 eV on average (1%), and 0.19 at most. On ten metallic faces two more held layers moved CO's and O's energies by 0.06 eV on average (2%), and by 0.13 at most.", "outcome": "No start stayed whole when DFT relaxed it, even one that began with no bond to the surface, so there is no value for the whole adsorbate. The rest is for the lowest product of those starts or of the same at other sites, which needn't be the lowest that there is.", "energy_of_that_product_eV": {"r²SCAN+rVV10": -2.55, "rev-vdW-DF2": -2.27, "vdW-DF2": -0.74, "RPBE": -1.46}, "agreement": "The 4 functionals agree on the sign. They span 1.81 eV, or 71% of r²SCAN+rVV10's value.", "in_r²SCAN+rVV10": {"geometry": {"about": "A bond here is a distance within 0.4 Å of the sum of two covalent radii, or 0.3 Å with H.", "binding": "It is split into SiH2 (bonded to the surface's Ru) and 2 × H (bonded to the surface's Ru). Within the adsorbate 2 Si–H bonds opened.", "bonds_to_the_surface": {"adsorbate Si (which had bonds to 4 H) to surface Ru (which had 1 O among its neighbours)": {"ang": [2.33, 2.33], "bond_index_ICOBI": [0.61, 0.61]}, "adsorbate Si (which had bonds to 4 H) to surface Ru": {"ang": [2.35], "bond_index_ICOBI": [0.44]}, "adsorbate H (which had bonds to 1 Si) to surface Ru": {"ang": [1.7, 1.89, 1.9], "bond_index_ICOBI": [0.34, 0.22, 0.21]}, "adsorbate H (which had bonds to 1 Si) to surface Ru (which had 1 O among its neighbours)": {"ang": [1.79, 1.79, 1.95, 1.96], "bond_index_ICOBI": [0.28, 0.28, 0.18, 0.17]}}, "height_of_its_lowest_Si_over_the_outermost_O_ang": 0.61, "its_most_changed_bonds_free_and_adsorbed_ang": {"Si–H": [[1.481, 1.748], [1.481, 1.483]]}, "largest_move_in_the_slab_but_for_H_ang": {"O": 0.22}, "shortest_distance_to_its_periodic_images_ang": 6.55}, "rVV10's_term_within_the_whole_eV": -0.36, "bader_charges_e": {"net_on_the_adsorbate's_atoms": 0.23, "at_its_closest_bonds_before_and_after": {"adsorbate Si (which had bonds to 4 H)": [2.77, 1.75], "surface Ru": [-0.01, -0.09], "adsorbate H (which had bonds to 1 Si)": [-0.69, -0.42], "surface Ru (which had 1 O among its neighbours)": [0.24, 0.04]}}, "dipole_of_the_free_adsorbate_debye": 0.0, "work_function_clean_and_covered_eV": [5.29, 5.01], "d_band_centre_of_the_clean_site_from_the_fermi_level_eV": {"Ru": -1.81}, "other_relaxed_structures": [{"binding": "It is split into SiH3 (bonded to the surface's Ru) and H (bonded to the surface's Ru). Within the adsorbate 1 Si–H bond opened.", "energy_from_the_same_zero_eV": -2.06}], "structure": {"about": "In Å, from the slab's nearest atom, with z along the outward normal.", "cell_ang": [[10.788, 0.0, 0.0], [-5.394, 9.343, 0.0], [0.0, 0.0, 24.0]], "adsorbate": ["Si 0.00 -1.52 1.79", "H 1.46 -3.91 1.09", "H -0.01 -1.60 3.27", "H -1.45 -3.91 1.09", "H 0.00 0.22 1.69"], "nearest_atoms_of_the_slab": ["Ru 0.00 0.00 0.00", "Ru 1.37 -2.40 0.13", "Ru -1.37 -2.41 0.13", "Ru 2.71 -4.72 -0.08", "Ru -2.72 -4.72 -0.08", "Ru 0.00 -4.70 0.05", "O 2.89 -1.52 1.20", "O -2.88 -1.52 1.20", "O 0.00 -6.37 1.17", "O 0.00 3.09 1.13", "Ru -1.43 2.25 0.00", "Ru 1.44 2.25 0.01", "Ru 1.32 -3.93 -2.09", "Ru -1.32 -3.93 -2.09", "Ru -2.72 0.05 0.00", "Ru 2.72 0.05 0.00", "Ru 4.14 -2.43 -0.01", "Ru -4.14 -2.42 -0.01", "Ru -1.43 -7.09 0.00", "Ru 1.43 -7.10 0.00", "Ru 0.00 -1.64 -2.09"]}}, "as_the_other_functionals_relaxed_it": {"rev-vdW-DF2": {"lattice_longer_by_percent": 0.5, "bond_from_its_Si_to_Ru_ang": 2.34}, "vdW-DF2": {"lattice_longer_by_percent": 3.6, "bond_from_its_Si_to_Ru_ang": 2.38}, "RPBE": {"lattice_longer_by_percent": 1.4, "bond_from_its_Si_to_Ru_ang": 2.35}}, "orbital_levels_from_the_vacuum_eV": {"about": "An empty level within 1.2 eV of the vacuum is left out.", "r²SCAN+rVV10": {"free_adsorbate": {"highest_filled": -8.83}}}, "runs_below": "They are those on the slab with its adsorbate, and any that ran out of memory. The references' had like inputs, and are left out with their warnings. The first steps were stopped after six on purpose, which the DFT code can call a failure.", "run_times": ["relaxations with a learned potential, and not DFT (73 atoms): 26 s on one shared H100.", "search for poses with the learned potential PET-MAD-S 1.6.0 and D3 (73 atoms): 903 s on 16 vCPUs (AMD EPYC).", "r²SCAN+rVV10 first steps from several poses in the DFT code, 4 runs (73 atoms): 410 to 812 s each on 8 vCPUs (AMD EPYC).", "r²SCAN+rVV10 relaxation, 7 runs (73 atoms): 170 to 667 s each on 8 vCPUs (AMD EPYC).", "r²SCAN+rVV10 single point, 2 runs (73 atoms): 409 to 574 s each on 8 vCPUs (AMD EPYC).", "rev-vdW-DF2 relaxation (73 atoms): 108 s on 8 vCPUs (AMD EPYC).", "rev-vdW-DF2 single point (73 atoms): 107 s on 8 vCPUs (AMD EPYC).", "vdW-DF2 relaxation (73 atoms): 172 s on 8 vCPUs (AMD EPYC).", "vdW-DF2 single point (73 atoms): 110 s on 8 vCPUs (AMD EPYC).", "RPBE relaxation (73 atoms): 106 s on 8 vCPUs (AMD EPYC).", "RPBE single point (73 atoms): 120 s on 8 vCPUs (AMD EPYC)."]}